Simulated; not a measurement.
{"defect": "interstitial O", "place": "2.2 Å from the electrode's outer plane at interface 1", "stack": "amorphous Al₂O₃ between W(110) electrodes", "series": ["Interstitial O, in a stack of amorphous Al₂O₃ between W(110) electrodes, by its depth", "Interstitial O at the interface, for amorphous Al₂O₃ between electrodes, by the electrode", "Interstitials at interface 1, in a stack of amorphous Al₂O₃ between W(110) electrodes, by the element"], "model": "The clean cell has 245 atoms and an area of 114 Å², with sides of 10.4 and 11.0 Å. It repeats the electrode and the oxide with no vacuum, so it's a shorted capacitor with two interfaces, whose outer planes of metal are 18.2 Å apart. The electrode is 5 atomic planes of bcc W(110). It has r²SCAN's lattice. The oxide has its exact formula, with no further oxygen for the electrode. So thin a glass lies partly in layers along the electrodes. The learned potential PET-MAD melted the oxide and cooled it over 19 ps to its bulk's density, with springs that kept the electrode whole and the layers from mixing. r²SCAN took the lowest of 3 such stacks, tried 42 local disturbances on it (none of the last round lowered it by over 0.06 eV), and relaxed its atoms and period. It is one model, and a real interface has many structures. A barrier comes from a straight line through the oxide's inner potentials, extended towards the metal, though in a glass they can bend. ", "method": "Plane-wave PAW DFT, with waves that fade out about a cutoff of 510 eV and end at 561, a shifted 2×2×1 k-mesh and 0.2 eV of Gaussian smearing, extrapolated to none. The meta-GGA r²SCAN relaxed all the atoms. The screened hybrid HSE06, the meta-GGA LAK and the GGA PBEsol are single points on its structures. Each functional's last run had a search for lower electronic states, and a free spin unless a note says otherwise. A hybrid gives the oxide the widest gap of these, and is the least suited to the metal. The learned potential PET-MAD tried it in 14 voids of this region, and relaxed 30 more starts around the best. r²SCAN relaxed 3 of the resulting forms. Before r²SCAN's lowest form was chosen, another learned potential relaxed 64 distortions of the best so far, and r²SCAN relaxed 3 of the new forms that it gave. The lattice is the clean stack's. Every formation energy includes r²SCAN's step to a 4×4×1 mesh, which is −0.01 eV. The oxide's band edges are its bulk's in the same functional, lined up by the potential at its inner atoms. A glass's lie in the tails of its bands. The cell is neutral, so any charge on the defect comes from the electrodes, whose Fermi level sets it. Every value is for this cell's 8.8 × 10¹³ defects per cm², with no correction to a lone defect. Inside the oxide that density favours smaller charges, lowers a positive defect's levels and raises a negative one's. No value has vibrations or temperature.", "known_errors": "Against 10 measured barriers for electrons, in stacks with stoichiometric interfaces, HSE06 was 1.34 eV off on average (42% of their size), mostly too low. That failed our check, as it did no better between like cases than predicting no change. Against 8 measured barriers for electrons, in stacks with oxidised interfaces, HSE06 was 0.80 eV off on average (25% of their size), mostly too low. That failed our check, as it did no better between like cases than predicting no change. A defect's shift of the barrier had the measured sign in 9 of 9 cases in HSE06, as a median over sites, though 7 of those medians were under 0.1 eV. No formation energy or size of a shift was checked. Where this model's barriers differ from a real gate's, a defect inside the oxide can take another charge there, and its energy differs by about its charge times that. In r²SCAN, doubling the cell's area (at one k-point) lowered the formation energies of charged defects inside the oxide by 0.07 to 0.21 eV in HfO₂ (four cases, averaging 3.5% of their mean size) and by 0.4 to 0.5 eV in SiO₂ (three, 23%). It moved two in amorphous Al₂O₃ by −0.1 and +0.7 eV, the second of which had rebuilt the small cell's glass, and two at an interface by up to 0.06 eV. A harder search, from other random starts, agreed within 0.02 eV in 22 of 23 sampled cases, and lowered one O vacancy in a glass by 1.4 eV (23%). Both used only PET-MAD. Further starts from another learned potential lowered 5 of 50 cases by over 0.1 eV, by a median of 0.4 eV (19%) and up to 4.8, and the method says whether this case had those. No search annealed, so a lower form can still be missed, above all in a glass.", "notes": ["The barrier's shift is this form's, and not the defect's in general. In r²SCAN another form, in which no atom has left its site, is 0.20 eV higher, and at this cell's density shifts it by +0.01 eV instead of +0.45.", "In HSE06, LAK and r²SCAN the program warned that some Bader basins are unstable, as they can be in a metal, so those atoms' charges are less sure."], "conventions": "A formation energy exchanges atoms with O₂ molecules. Edges and peaks count from the Fermi level, and the near atoms' places from the defect, with z rising through the oxide from interface 1 to 2. The barrier runs from the Fermi level to the oxide's conduction edge. The bands' shift fades towards a far electrode because the two are shorted. The barrier's shift follows that of the bands back to the nearer interface, and a positive one raises the electrode's effective work function. A peak is one in the density of Kohn–Sham states on the oxide's atoms near the defect, between −5 and +2.8 eV, and isn't a charge transition level. An orbital of both spins that lay wholly on those atoms would count as two states.", "formation_energy_eV": {"HSE06": -4.66, "LAK": -4.94, "r²SCAN": -5.01, "PBEsol": -4.58}, "agreement_of_the_functionals": {"formation_energy": "the same sign in all, with a spread of 0.43 eV, or 9% of its mean size", "shift_of_the_barrier": "the same sign in all, with a spread of 0.04 eV, or 9% of its mean size"}, "relaxed_structure": {"r²SCAN": {"bonds_angstrom": {"O246": {"Al108": 1.75, "Al153": 1.8, "W66": 2.24}}, "new_bonds_between_host_atoms_angstrom": {"Al102–O103": 1.91, "Al187–O191": 1.9}, "broken_bonds_angstrom": {"Al102–O160": 3.7, "Al108–O191": 3.02, "O152–Al153": 2.9}, "largest_move_of_a_host_atom_angstrom": {"within 5 Å": 1.6}, "near_atoms_angstrom": {"O246": [0.0, 0.0, 0.0], "Al108": [-1.58, -0.52, 0.56], "Al153": [1.51, -0.97, 0.13], "W66": [0.47, -0.08, -2.19], "O191": [0.85, -2.15, 1.31], "O118": [2.34, -0.69], "O214": [-2.61, -0.89, -0.87], "O107": [-2.54, 0.7, 1.48], "O223": [2.74, -0.29, 1.38], "O210": [-1.92, -1.99, 1.49], "W67": [-2.18, 0.72, -2.22], "O147": [0.68, 1.45, 3.0], "W77": [0.27, 2.68, -2.22], "Al204": [2.32, 2.4], "W70": [-1.82, -2.15, -2.29], "W69": [0.77, -2.77, -2.26], "Al102": [-3.15, 2.0, 0.28]}}}, "other_minima_without_the_electronic_search": {"r²SCAN": [{"eV_higher": 0.2, "bonded_to": "two Al and two W"}, {"eV_higher": 0.53, "bonded_to": "two Al and one W"}, {"eV_higher": 0.8, "bonded_to": "three W and one Al"}]}, "electrons": {"HSE06": {"those_edges_as_the_layer_of_defects_shifts_them_eV": {"valence": -3.68, "conduction": 1.76}, "peaks_that_it_adds_in_that_gap": "none found", "bader_electrons_gained_by_the_electrode": -1.24, "bader_charges": {"O246": -1.63, "Al108": 2.56, "Al153": 2.11, "W66": 0.09}, "their_changes_from_the_clean_stack": {"Al108": 0.18, "Al153": 0.25, "W66": 0.27}, "spin_on_the_near_atoms_muB": 0.0, "shift_of_the_oxide's_bands_eV_by_distance_from_that_interface": {"4 Å": 0.32, "7 Å": 0.29, "9 Å": 0.2, "12 Å": 0.14, "14 Å": 0.06}}, "LAK": {"those_edges_as_the_layer_of_defects_shifts_them_eV": {"valence": -3.02, "conduction": 1.46}, "peaks_that_it_adds_in_that_gap": "none found", "bader_electrons_gained_by_the_electrode": -1.4, "bader_charges": {"O246": -1.63, "Al108": 2.58, "Al153": 2.07, "W66": 0.08}, "their_changes_from_the_clean_stack": {"Al108": 0.2, "Al153": 0.23, "W66": 0.24}, "spin_on_the_near_atoms_muB": 0.0, "shift_of_the_oxide's_bands_eV_by_distance_from_that_interface": {"4 Å": 0.29, "7 Å": 0.28, "9 Å": 0.2, "12 Å": 0.13, "14 Å": 0.06}}, "r²SCAN": {"those_edges_as_the_layer_of_defects_shifts_them_eV": {"valence": -2.95, "conduction": 1.42}, "peaks_that_it_adds_in_that_gap": "none found", "bader_electrons_gained_by_the_electrode": -1.26, "bader_charges": {"O246": -1.62, "Al108": 2.57, "Al153": 2.1, "W66": 0.09}, "their_changes_from_the_clean_stack": {"Al108": 0.2, "Al153": 0.22, "W66": 0.27}, "spin_on_the_near_atoms_muB": 0.0, "shift_of_the_oxide's_bands_eV_by_distance_from_that_interface": {"4 Å": 0.31, "7 Å": 0.28, "9 Å": 0.2, "12 Å": 0.14, "14 Å": 0.06}}, "PBEsol": {"those_edges_as_the_layer_of_defects_shifts_them_eV": {"valence": -2.6, "conduction": 1.01}, "peaks_that_it_adds_in_that_gap": "none found", "bader_electrons_gained_by_the_electrode": -1.04, "bader_charges": {"O246": -1.57, "Al108": 2.52, "Al153": 2.05, "W66": 0.1}, "their_changes_from_the_clean_stack": {"Al108": 0.22, "Al153": 0.23, "W66": 0.27}, "spin_on_the_near_atoms_muB": 0.0, "shift_of_the_oxide's_bands_eV_by_distance_from_that_interface": {"4 Å": 0.3, "7 Å": 0.26, "9 Å": 0.18, "12 Å": 0.13, "14 Å": 0.05}}}, "run_times": ["survey of an interstitial's places with the learned potential PET-MAD (246 atoms): 157 s on 16 vCPUs (AMD EPYC).", "search of the defect's forms with the learned potential PET-MAD (246 atoms): 275 s on 16 vCPUs (Intel Xeon).", "relaxation with r²SCAN, 7 runs (245 to 246 atoms): 70 to 562 s each on 16 vCPUs (AMD EPYC, AMD EPYC 9755, Intel Xeon, Intel Xeon 6975P-C, Intel Xeon Platinum 8488C).", "single point with r²SCAN, 3 runs (245 to 246 atoms): 233 to 1,495 s each on 32 vCPUs (AMD EPYC, Intel Xeon).", "relaxations with a learned potential, and not DFT (246 atoms): 14 s on one shared H100.", "single point with r²SCAN (246 atoms): 14 s on one H100.", "relaxation with r²SCAN (245 atoms): 15 s on one H100.", "single point with HSE06 (245 atoms): 130 s on one H200.", "single point with HSE06 (246 atoms): 150 s on one H100.", "single point with LAK (245 atoms): 641 s on 32 vCPUs (AMD EPYC).", "single point with LAK (246 atoms): 48 s on one H100.", "single point with PBEsol (245 atoms): 184 s on 32 vCPUs (AMD EPYC).", "single point with PBEsol (246 atoms): 23 s on one H100."]}